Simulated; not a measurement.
{"guest": "Al", "face": "PtSi(011)", "about": "Al in place of Pt, from the face inwards. That bears on whether it gathers at the face of a growing film of PtSi, or is buried in it. The face was cut from the crystal with a = 5.66, b = 3.63, c = 5.97 Å, with Si outermost.", "method": "Plane-wave PAW DFT in VASP 6.6.1, with its usual datasets at 450 eV. rev-vdW-DF2 made the structures, from the proposals of the learned potential PET-MAD. RPBE, BEEF-vdW and r²SCAN+rVV10 are single points on those, with all lengths scaled to each one's own lattice. The face is an ideal one, in a small cell with no other defect, and energies are electronic unless they say otherwise. The slab is Pt32Si32, 11.3 Å thick with its lowest 20 atoms held, in a cell of 0.79 nm² by 24.9 Å. Its k-mesh is 3×3 for structures and 4×4 shifted for energies, which are extrapolated from a Gaussian smearing of 0.2 eV, and have a dipole correction. The slab's runs have no spin, and each state was tested for a magnet from one start in rev-vdW-DF2. As the clean slab relaxed, an atom moved by 0.34 Å from the ideal cut. Against rev-vdW-DF2's, lengths are +0.7% in RPBE, +0.5% in BEEF-vdW, -0.5% in r²SCAN+rVV10. The guest is counted from solid Al, and the atom that it replaces from solid Pt, which needn't be in equilibrium with this compound.", "search": "One Pt atom was replaced in each of 2 of its planes. At each site, PET-MAD relaxed 32 starts up to 1.5 Å off the site, and DFT the lowest one or two that stayed within 2.4 Å of it and left the other atoms on theirs. Any structure in which whole planes of the film had slid was set aside, even if lower, since these values are for the unfaulted film. The guest may be lower between the atoms, on top of the face, or where a neighbour has filled the site, none of which is sought here, and nor is any barrier.", "known_errors": ["Our check against measurements, mostly quoted ones, had only lone atoms in pure metals, with no halogen and only two on a lattice site. It added the interstitials' zero-point energies. For the deepest H's energy against the enthalpy of solution in the bulk, in 14 cases (H), rev-vdW-DF2 was off by a mean 0.11 eV (24% of their mean size), and by 21% in the changes between them, which met our mark. The first figure is 42% in RPBE, 52% in BEEF-vdW and 23% in r²SCAN+rVV10. For the face's state against the deepest, beside the enthalpy of segregation, in 15 cases (C, S, Si and H), rev-vdW-DF2 was off by a mean 0.29 eV (23% of their mean size), and by 56% in the changes between them, which missed our mark. The first figure is 25% in RPBE, 25% in BEEF-vdW and 30% in r²SCAN+rVV10. Those on a lattice site were off by 0.70 eV (50%) and 0.75 eV (79%), against measurements that we had marked beforehand as weak.", "In random samples, the differences between a case's states and tops moved by a mean 0.01 eV (1% of their mean size) and at most 0.10 eV, in 174 cases, with two more k-points each way in rev-vdW-DF2. Lone atoms' formation energies then moved by a mean 0.01 eV (1% of their mean size) and at most 0.14 eV, in 171 cases. The Bader charges' grid wasn't tested.", "Our DFT code, a second code with its own datasets, differed on the energies between states and tops by a mean 0.02 eV (1% of their mean size) and at most 0.14 eV, in 122 cases, and in r²SCAN+rVV10 by a mean 0.02 eV (1% of their mean size) and at most 0.15 eV, in 122 cases. It didn't repeat the formation energies.", "On lattice sites, a larger slab moved those differences in rev-vdW-DF2 by a mean 0.11 eV (13% of their mean size) and at most 0.53 eV, in 18 cases, and the formation energies by a mean 0.09 eV (5% of their mean size) and at most 0.59 eV, in 20 cases.", "Between the atoms, a larger slab moved those differences in rev-vdW-DF2 by a mean 0.08 eV (4% of their mean size) and at most 0.37 eV, in 9 cases, and the formation energies by a mean 0.05 eV (4% of their mean size) and at most 0.20 eV, in 9 cases.", "With three times the starts, on the same potential, 1 of 119 states and 1 of 15 tops were new or over 0.05 eV lower."], "sites": [{"site_under_the_outermost_atoms_Å": 1.0, "the_guest_lies": "beside or over the vacancy, rather than in it", "formation_energy_eV": {"rev-vdW-DF2": 1.17, "RPBE": 1.41, "BEEF-vdW": 1.34, "r²SCAN+rVV10": 1.39, "range": "0.24 eV, 18% of their mean size", "signs": "agree"}, "energy_over_that_at_4.0_Å_eV": {"rev-vdW-DF2": -0.61, "RPBE": -0.4, "BEEF-vdW": -0.41, "r²SCAN+rVV10": -0.62, "range": "0.22 eV, 43% of their mean size", "signs": "agree"}, "in_rev-vdW-DF2": {"move_off_the_site_Å": 1.01, "height_over_the_clean_face's_outermost_atoms_Å": -0.14, "nearest_neighbours_Å": {"Pt": [2.55, 2.67], "Si": [2.55, 2.66, 2.82, 2.83]}, "bader_charge_e": 1.49, "largest_move_of_a_film_atom_Å": 0.38, "it_and_its_neighbours_Å": "Al 0.00 0.00 -0.14; Pt 1.98 1.25 -1.14; Si 0.58 -2.48 -0.25; Si -0.18 1.86 -2.03; Pt -2.29 1.09 -0.99; Si -2.55 -1.20 0.01; Si 1.94 -1.05 -1.91"}}, {"site_under_the_outermost_atoms_Å": 4.0, "the_guest_lies": "in the site", "formation_energy_eV": {"rev-vdW-DF2": 1.78, "RPBE": 1.82, "BEEF-vdW": 1.76, "r²SCAN+rVV10": 2.01, "range": "0.25 eV, 14% of their mean size", "signs": "agree"}, "in_rev-vdW-DF2": {"move_off_the_site_Å": 0.25, "height_over_the_clean_face's_outermost_atoms_Å": -3.77, "nearest_neighbours_Å": {"Si": [2.53, 2.56, 2.57, 2.6, 2.68, 2.76], "Pt": [2.64, 2.65, 2.75, 3.0]}, "bader_charge_e": 1.95, "largest_move_of_a_film_atom_Å": 0.19, "it_and_its_neighbours_Å": "Al 0.00 0.00 -3.77; Si 2.39 -0.45 -3.07; Si 0.13 2.46 -3.06; Si 1.07 -1.95 -5.05; Si 0.97 0.64 -6.09; Pt -1.17 -2.34 -4.11; Pt -0.73 0.77 -1.34; Si -2.28 -0.44 -5.12; Pt -2.09 1.77 -4.06; Si -0.89 -1.62 -1.72; Pt 2.28 1.90 -4.16"}}], "run_times": ["rev-vdW-DF2 single points on a crystal at several volumes in VASP, 3 runs (1 to 8 atoms): 353 to 790 s each on 16 vCPUs (AMD EPYC, Intel Xeon).", "RPBE single points on a crystal at several volumes in VASP, 3 runs (1 to 8 atoms): 19 to 208 s each on 16 vCPUs (AMD EPYC).", "BEEF-vdW single points on a crystal at several volumes in VASP, 3 runs (1 to 8 atoms): 347 to 862 s each on 16 vCPUs (AMD EPYC).", "r²SCAN+rVV10 single points on a crystal at several volumes in VASP, 3 runs (1 to 8 atoms): 100 to 845 s each on 16 vCPUs (AMD EPYC).", "a search with the learned potential PET-MAD, 3 runs (64 atoms): 43 to 74 s each on 16 vCPUs (AMD EPYC).", "rev-vdW-DF2 relaxation of a slab in VASP, with the learned potential PET-MAD choosing the steps, 5 runs (64 atoms): 741 to 1,285 s each on 16 vCPUs (AMD EPYC, Intel Xeon).", "rev-vdW-DF2 single point on a slab in VASP, with Bader's charges by critic2, 3 runs (64 atoms): 338 to 439 s each on 16 vCPUs (AMD EPYC).", "RPBE, BEEF-vdW and r²SCAN+rVV10 single points on a slab in VASP, 3 runs (64 atoms): 1,931 to 3,129 s each on 16 vCPUs (AMD EPYC, Intel Xeon).", "rev-vdW-DF2 test for spin in VASP, 3 runs (64 atoms): 1,245 to 2,799 s each on 16 vCPUs (AMD EPYC, Intel Xeon)."]}